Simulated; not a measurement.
{"formula": "CsLiMnCl4", "space_group": "P2_1/m", "property": "relaxed structure and formation energy", "method": {"name": "r²SCAN+U+rVV10 (U = 1.7 eV on Mn)", "program": "dft", "known_error": "On oxides and halides with a U in our tests, it missed measured formation enthalpies by 0.03 eV per atom and volumes by 2% on average. Its competing phases and elements may have used any of our builds. Put on one zero, their energies agreed within 0.13 meV per atom in nine of ten, but about one magnetic run in fifty ended in another state."}, "notes": ["A learned potential took the relaxation's first steps, and DFT finished it. No distortion of lower symmetry was looked for, except any that an order of spins or orbitals brings, so the crystal may be unstable against one.", "The hull is built from a list of measured and predicted phases of these elements, in the same method. Most of those were relaxed by a learned potential and then loosely by DFT, which in a few left the potential's cell as it was.", "The energies of the metals with a U, and of O₂, F₂ and Cl₂, each have a shift that is fitted to measured formation enthalpies.", "A label such as Cl1 counts that element's sites, in the structure's order.", "The formation energy is relative to bcc Cs, bcc Li, Mn's fitted energy and Cl₂'s fitted energy.", "Our list of phases has no other structure of this formula, so none was compared.", "In our tests on five chlorides and bromides, the gap in r²SCAN with a U was up to 1.5 eV too narrow.", "r²SCAN+U+rVV10 can choose the wrong magnetic order, or give one to a crystal that really has none."], "values": {"formation_energy_eV_per_atom": -1.913, "energy_above_hull_meV_per_atom": 94, "band_gap_eV": 4.68, "gap_is_direct": true, "least_direct_gap_eV": 4.68, "density_g_per_cm3": 2.92, "volume_Å3_per_atom": 27.33, "magnetic_order": "antiferromagnetic", "kind_of_order_is_decided_in_this_method": true, "net_moment_μB_per_formula_unit": 0.0, "dimensions_of_bonding": 3, "is_polar": false, "nearest_neighbours_Å": {"Li–Cl": 2.31, "Mn–Cl": 2.34, "Cs–Cl": 3.32}, "neighbours": {"Cs": "11 Cl (9 at 3.32 to 3.68 and 2 at 4.30 Å), 1 Li at 3.87 Å and 1 Mn at 4.14 Å", "Li": "4 Cl (1 at 2.31, 2 at 2.36 and 1 at 2.38 Å) [LiCl₄ tetrahedron, angles 96 to 121°]", "Mn": "4 Cl (1 at 2.34, 2 at 2.38 and 1 at 2.47 Å) [MnCl₄, with angles of 95, 96, 101 and 129°]", "Cl1": "1 Li at 2.38 Å, 1 Mn at 2.47 Å and 4 Cs (1 at 3.58 and 3 at 3.61 Å)", "Cl2": "1 Li at 2.31 Å, 1 Mn at 2.34 Å and 1 Cs at 3.32 Å", "Cl3": "1 Li at 2.36 Å, 1 Mn at 2.38 Å and 3 Cs (2 at 3.68 and 1 at 4.30 Å)"}, "shortest_distances_of_other_pairs_Å": {"Li–Mn": 3.04}, "lowest_mixture_of_other_formulas": [{"formula": "CsMnCl3", "space_group": "R-3m", "share_of_atoms": 0.714, "formation_energy_eV_per_atom": -1.982, "structure_is_from": "the Materials Project"}, {"formula": "LiCl", "space_group": "Fm-3m", "share_of_atoms": 0.286, "formation_energy_eV_per_atom": -2.07, "structure_is_from": "the Materials Project"}], "energy_above_that_mixture_meV_per_atom": 94}, "structure": {"cell": {"a": 6.149, "b": 7.149, "c": 9.023, "beta": 105.26}, "sites": [["Cs", "2e", 0.242, 0.25, 0.4156], ["Li", "2e", 0.1682, 0.25, 0.8282], ["Mn", "2e", 0.6709, 0.25, 0.8545], ["Cl", "2e", 0.8269, 0.25, 0.629], ["Cl", "2e", 1.0194, 0.25, 0.038], ["Cl", "4f", 0.402, 0.0038, 0.7868]], "relaxed_in": "r²SCAN+U+rVV10 (U = 1.7 eV on Mn)", "before_relaxation": {"source": "a calculated one from the Alexandria database", "space_group": "P2_1/m", "cell": {"a": 6.187, "b": 7.781, "c": 9.571, "beta": 107.01}, "sites": [["Cs", "2e", 0.2069, 0.25, 0.3788], ["Li", "2e", 0.166, 0.25, 0.8104], ["Mn", "2e", 0.6594, 0.25, 0.8103], ["Cl", "2e", 0.8199, 0.25, 0.6091], ["Cl", "2e", 0.9946, 0.25, 0.0002], ["Cl", "4f", 0.3996, 0.0212, 0.7678]]}}, "notes_on_the_results": {"notes": ["Through its 4 Cl, Li shares edges with 2 Mn. Through its 4 Cl, Mn shares edges with 2 Li. That count leaves out Cs.", "Occupations of the d shells' natural orbitals, out of 1 for each spin, with U = 1.7 eV on Mn: Mn, majority 1.00 × 3, 0.99 × 2 and minority 0.09, 0.08, 0.05, 0.04, 0.03.", "The band gap is direct, at Γ. The valence bands are as high at the zone-boundary point k = (0, 0, 0.5), to within 0.01 eV. Here k is in the reciprocal axes of the conventional cell."]}, "run_times": {"relaxation_and_ground_state": ["The learned potential PET-OMat, first guess at the structure, which DFT may not use (14 atoms): 9 s on 4 vCPUs (Intel Xeon).", "r²SCAN+U+rVV10 single point, 5 runs (14 atoms, 24 k-points, spin-polarised): from 21 s to 27 s (both of those: light settings) on 4 vCPUs (Intel Xeon), summing to 1.9 min.", "r²SCAN+U+rVV10 single point, 17 runs (spin-polarised): from 6 s (28 atoms, 12 k-points, light settings) to 23 s (14 atoms, 96 k-points) on 16 vCPUs, summing to 3.4 min.", "r²SCAN+U+rVV10 relaxation, 2 runs (14 atoms, 24 k-points, spin-polarised): 6 s (2 steps) and 25 s (8 steps) on 16 vCPUs (Intel Xeon).", "r²SCAN+U+rVV10 single point with band energies, 2 runs (14 atoms, 96 k-points, spin-polarised): 21 s (bands at 20 k-points) and 55 s (bands at 84 k-points) on 16 vCPUs (Intel Xeon).", "Together these used 90 vCPU-minutes."]}}